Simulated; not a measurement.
{"formula": "Ba2PrSbO6", "space_group": "Fm-3m", "property": "Seebeck coefficient against doping and temperature", "of": {"carriers": "holes"}, "method": {"name": "Boltzmann equation at a constant relaxation time, on r²SCAN's bands with spin–orbit coupling", "program": "VASP 6.6.1 and BoltzTraP2 26.3.1", "known_error": "In our only tests with gaps over 1 eV in r²SCAN, on three oxides and TiCoSb, whose gaps reach 2.2 eV, it fell short of all 14 measured coefficients, typically by a third."}, "notes": ["The bands are VASP's, with its own PAW files, since our DFT code can't give spin–orbit coupling with the PAW files that we made to hold 4f in the core. So their gap without the coupling can differ from the ground state's.", "BoltzTraP2 interpolated the bands from 65 k-points that symmetry leaves distinct, and misses further points near the edges by about 1 meV.", "Each mass is that of one parabolic band with as many holes and the same conductivity or Seebeck coefficient.", "While one sign of carrier conducts, the coefficient depends on how the relaxation time changes with energy, and not on its length. The second set of values has scattering in proportion to the density of states, which in doped crystals missed measurements by more, nearly always falling short, and sometimes had the wrong sign.", "Doping only moves the Fermi level in the static crystal's bands, which is crude at 10²¹ per cm³. Phonon drag and polarons are left out, and whether the crystal can be so doped or so heated isn't calculated.", "The remaining notes are on the crystal's structure and ground state.", "A real form can lie above another if it is made at high pressure or temperature. DFT can also misrank two forms, as r²SCAN puts rutile above anatase, and hcp Co above bcc.", "Pr is calculated as trivalent, with its 4f electrons held in the core, so their moment and levels are left out. Its PAW file is pslibrary's, regenerated with an added f projector that was set by agreement with VASP.", "Pr's filled 4f level can really lie above the anions' bands, and narrow the gap greatly.", "The gap in r²SCAN is usually too narrow, unless a real 4f level lies inside it.", "The ground state's values with spin–orbit coupling are our DFT code's without it, plus the changes that VASP finds in r²SCAN, since our DFT code can't add it with our PAW files that hold 4f electrons in the core."], "caution": "Some of these results are doubtful; see the notes after them.", "structure": {"cell": {"a": 8.639}, "sites": [["Ba", "8c", 0.25, 0.25, 0.25], ["Pr", "4a", 0, 0, 0], ["Sb", "4b", 0.5, 0.5, 0.5], ["O", "24e", 0.2699, 0, 0]], "relaxed_in": "r²SCAN", "starting_structure": "a calculated one from the Materials Project"}, "values": {"net_doping_per_cm3": [1e+18, 1e+19, 1e+20, 1e+21], "seebeck_coefficient_microvolt_per_K": {"300 K": [761, 563, 366, 177], "600 K": [831, 633, 435, 238], "900 K": [863, 665, 467, 268]}, "seebeck_coefficient_with_scattering_by_density_of_states_microvolt_per_K": {"300 K": [702, 504, 311, 149], "600 K": [805, 607, 409, 219], "900 K": [845, 647, 448, 252]}, "conductivity_over_relaxation_time_1e18_per_ohm_m_s": {"300 K": [0.011, 0.11, 1.1, 11], "600 K": [0.01, 0.1, 1.0, 10], "900 K": [0.0095, 0.095, 0.95, 9.4]}, "fermi_level_below_the_valence_band_top_eV": {"300 K": [-0.16, -0.1, -0.04, 0.03], "600 K": [-0.38, -0.26, -0.14, -0.01], "900 K": [-0.61, -0.43, -0.25, -0.06]}, "conductivity_mass_in_electron_masses": {"300 K": [2.5, 2.5, 2.5, 2.6], "600 K": [2.7, 2.7, 2.7, 2.8], "900 K": [3.0, 3.0, 3.0, 3.0]}, "seebeck_mass_in_electron_masses": {"300 K": [7.9, 7.9, 8.0, 7.9], "600 K": [6.8, 6.8, 6.8, 6.6], "900 K": [5.8, 5.8, 5.8, 5.7]}, "highest_power_factor_over_relaxation_time_1e10_W_per_m_K2_s": {"300 K": 34, "600 K": 57, "900 K": 67}, "doping_at_that_power_factor_per_cm3": {"300 K": 1e+21, "600 K": 1e+21, "900 K": 1e+21}, "seebeck_coefficient_at_that_power_factor_microvolt_per_K": {"300 K": 177, "600 K": 238, "900 K": 268}, "gap_of_these_bands_eV": 4.78}, "ground_state": {"method": "r²SCAN", "program": "our DFT code", "energy_above_hull_meV_per_atom": 8, "magnetic_order_without_4f_moments": "none"}, "notes_on_the_results": {"notes": ["The bands have a gap of 4.78 eV, against a gap of 4.79 eV without spin–orbit coupling. The 4f electrons of Pr are held in the core. That leaves out their moments, which would scatter the carriers, and their levels, which may lie in the gap and trap them.", "Within 0.3 eV of their top, the valence bands have maxima at Γ (one valley, shared by 2 bands) and at Γ (one valley, 0.02 eV lower).", "The highest power factor is sought among the dopings of 10¹⁷ to 10²¹ per cm³ that give the coefficient the carriers' own sign, and leave the Fermi level within 0.5 eV of the gap. At 300, 600 and 900 K it is still rising at one of those limits.", "The remaining notes are on the crystal's structure and ground state.", "The crystal lies 8 meV per atom above another structure of this formula, one from the Materials Project in space group R-3."]}, "run_times": {"this_property": ["VASP, r²SCAN single point, 2 runs (10 atoms): 38 s (3×3×3 k-mesh, light settings) and 98 s (5×5×5 k-mesh) on 4 vCPUs (AMD EPYC).", "VASP, r²SCAN single point with band energies (10 atoms, 4×4×4 k-mesh, bands at 34 k-points): 2.5 min on 4 vCPUs (AMD EPYC).", "VASP, r²SCAN+SOC single point with band energies, 3 runs (10 atoms, 4×4×4 k-mesh): from 4.2 min (bands at 10 k-points) to 11 min (bands at 63 k-points) on 16 vCPUs, summing to 21 min.", "BoltzTraP2, band interpolation and Boltzmann transport (10 atoms, 30 bands, 65 irreducible k-points): 10 s on 4 vCPUs (AMD EPYC).", "BoltzTraP2, band interpolation and search for valleys (10 atoms, 30 bands, 65 irreducible k-points): 3 s on 4 vCPUs (AMD EPYC).", "Together these used 5.9 vCPU-hours."]}}